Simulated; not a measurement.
{"formula": "Sm2O2(CN2)", "space_group": "P-3m1", "property": "a calculation that gave no result", "of": {"calculation": "a search for hops corrected by DFT", "settings": {"ion": "Sm", "by": "interstitial", "directions": 1}}, "method": {"name": "a search for hops corrected by DFT, for the crystal as relaxed in r²SCAN", "program": "UPET 0.3.1, and our DFT code"}, "notes": ["The remaining notes are on the crystal's structure and ground state.", "Sm is calculated as trivalent, with its 4f electrons held in the core, so their moment and levels are left out. Its PAW file is pslibrary's, regenerated with an added f projector that was set by agreement with VASP.", "Sm's empty 4f level may really lie below the conduction band, and narrow the gap.", "The gap in r²SCAN is usually too narrow, unless a real 4f level lies inside it."], "structure": {"cell": {"a": 3.828, "c": 8.269}, "sites": [["Sm", "2d", "1/3", "2/3", 0.3207], ["C", "1a", 0, 0, 0], ["O", "2d", "1/3", "2/3", 0.6031], ["N", "2c", 0, 0, 0.1485]], "relaxed_in": "r²SCAN", "starting_structure": "a calculated one from the Materials Project"}, "ground_state": {"method": "r²SCAN", "program": "our DFT code", "energy_above_hull_meV_per_atom": 0, "magnetic_order_without_4f_moments": "none"}, "notes_on_the_results": {"notes": ["No barrier is given for interstitial Sm, since DFT didn't settle the saddle in 10 steps from the learned potential's structure. The search ran in the learned potential PET-OMat, in a supercell of 63 atoms that repeats every 10.6 Å, with the crystal's lattice held. The interstitial is made by adding Sm³⁺, against a uniform background charge. A real interstitial may take a lower charge than that. As the potential relaxes it in this supercell, without DFT, the interstitial is at (0.60, 0.30, 0.04), with 4 N at 2.21 to 2.53 Å, 3 C at 2.51 Å and 1 O at 2.67 Å. Energies are counted from the interstitial's lowest form, and the potential's values, in the same supercell, are in brackets. Those values, all of the potential's other figures below and the lengths of the hops come from structures that the potential relaxed and DFT didn't. The hop calculated in r²SCAN is one of 2.13 Å, with its saddle at 1.84 eV (0.65). DFT's steps broke off before they had settled the saddle at 1.84 eV, so that energy is only the last step's, and is no result. The potential's own energies, on structures that it relaxed and DFT didn't, give 0.65 eV in this supercell. Taken as they stand, DFT's give a path in the ab plane at 1.84 eV. That figure comes from a run that broke down, so it is no result. In the supercell the potential has 0.65 eV for the saddle that limits its own easiest path, and on the same structures, with no atom moved, a second potential, MACE-MPA-0, has 0.76 eV."]}, "run_times": {"this_calculation": ["The learned potential PET-OMat, relaxations and nudged elastic bands for an interstitial's hops, then single points of the smaller cell in MACE-MPA-0 (64 atoms, at least 1 path, minima and saddles relaxed again with 253 atoms): 6.1 min on 16 vCPUs (AMD EPYC).", "The learned potential PET-OMat, finite-difference Hessian to precondition DFT's steps, 2 runs (64 atoms): 71 to 72 s each on 4 vCPUs (AMD EPYC).", "Our DFT code, r²SCAN single point, 19 runs (64 atoms, 1 k-point, charged cell): 15 to 20 s each on 4 vCPUs (AMD EPYC), summing to 5.7 min.", "Together these used 2.2 vCPU-hours."]}}